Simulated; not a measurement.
{"molecule": "Sc(OMe)2", "what": "The cross section and rate for the ionisation of dimethoxoscandium by electrons, with its polarisability, in the gas", "formula": "C2H6O2Sc", "ligands": {"OMe": "methoxo"}, "about": "Each species is calculated as one molecule in vacuum, in its lowest form found. Molecules are chosen to fill series, and some have never been made.", "series": ["The ions of M(OMe)2, in the gas", "The ions of ScX2, in the gas", "The ions of Sc(OMe)ₙ, in the gas"], "method": {"structure": "The lowest form found of the neutral, a doublet, from starts that the learned potential OrbMol-v2 proposed. It was relaxed in ωB97X-D3(BJ), in PySCF.", "cross_section": "The binary-encounter-Bethe (BEB) model of Kim and Rudd (Phys. Rev. A 50, 3954), a formula with no fitted constant, on the binding and kinetic energies of Hartree–Fock orbitals from PySCF 2.15.1. Those are in def2-TZVP. The level with the largest share (95%) of the orbital that ωB97X-D3(BJ)'s ion lacks is moved to ωB97M-V's vertical ionisation energy, as is any that lies above that, and the others keep Hartree–Fock's energies, which are often too deep. The rates depend strongly on those levels, so they're rougher than the peak. It's the total over all the ions that a collision gives, but leaves out excitation followed by autoionisation. Orbitals of like energies are listed together. Atoms beyond Ne have that basis uncontracted, and SBKJC core potentials, after Huo and Kim (Chem. Phys. Lett. 319, 576). Ionisation from those cores is left out.", "on_G₀W₀'s_levels": "The same sum, on ωB97X-D3(BJ)'s orbitals in that basis, with their binding energies from PySCF's G₀W₀ (density-fitted, by analytic continuation), and with no level moved. Each estimates a band of the photoelectron spectrum, without spin–orbit coupling, though beyond about 20 eV a real band often breaks up into satellites. Levels that DFT puts deeper than 40 eV only keep DFT's energies, and are marked so. A level's make-up is Löwdin's, in the free atoms' orbitals. Each spin has levels of its own, which only roughly stand for the ion's multiplets.", "dipole_and_polarisability": "ωB97M-V without its VV10 term, in PySCF, with all electrons in x2c-TZVPPall and diffuse functions. The polarisability is the electronic part alone, from the dipole in small static fields."}, "checks_against_measurements": ["On 1 measured peak cross section of a transition metal's compound, BEB on Hartree–Fock's levels is off by 0.30 Å² (2.0%), but that is too few to judge. BEB on G₀W₀'s levels is off by 9.7%.", "The rates, and the cross sections away from the peak, aren't checked.", "On 23 measured first photoelectron bands of transition metals' compounds (mostly closed shells), G₀W₀ is off by a mean of 0.25 eV (2.6%) and at most 0.7 eV, which passes the limit of 5% that was set beforehand. Their deeper levels aren't checked.", "On 16 measured polarisabilities (of hydrides, halides, three metallocenes and OsO4), ωB97M-V is off by a mean of 0.31 Å³ (3.6%), which passes the limit of 6% that was set beforehand, as do its trends. It had no case like this one, so this counts as unchecked."], "vertical_ionisation_energy_eV": {"ωB97M-V": 5.78, "PBE0-D3(BJ)": 5.81, "r²SCAN-D4": 5.69, "B2GP-PLYP-D3(BJ)": 5.79, "CCSD(T)": 5.85}, "Hartree–Fock_orbitals_[binding_eV,kinetic_eV,electrons]": [[6.2, 16.9, 1, "moved to the ionisation energy"], [11.7, 51.0, 6], [11.9, 50.0, 2], [16.0, 53.6, 2], [16.5, 33.8, 6], [16.6, 37.0, 2], [16.7, 52.2, 2], [24.4, 44.0, 4], [35.1, 71.5, 4], [44.3, 56.9, 5], [45.2, 56.0, 1], [72.0, 32.5, 2], [306.5, 436.0, 4], [558.4, 794.4, 4]], "BEB_cross_section_Å²": {"8 eV": 0.805, "10 eV": 1.39, "12 eV": 1.89, "15 eV": 3.15, "20 eV": 5.48, "30 eV": 9.01, "50 eV": 11.9, "70 eV": 12.7, "100 eV": 12.4, "200 eV": 10.1, "500 eV": 6.07, "1000 eV": 3.71}, "its_peak": {"eV": 77, "Å²": 12.7}, "BEB_rate_coefficient_for_Maxwellian_electrons_m³_per_s": {"kT = 2 eV": {"value": 1.8e-15, "with_the_methods'_highest_and_lowest_ionisation_energies": [1.7e-15, 1.9e-15]}, "kT = 3 eV": {"value": 6.8e-15, "with_the_methods'_highest_and_lowest_ionisation_energies": [6.6e-15, 7.2e-15]}, "kT = 5 eV": {"value": 2.6e-14, "with_the_methods'_highest_and_lowest_ionisation_energies": [2.6e-14, 2.7e-14]}, "kT = 10 eV": {"value": 1e-13, "with_the_methods'_highest_and_lowest_ionisation_energies": [1e-13, 1e-13]}}, "on_G₀W₀'s_levels": {"G₀W₀_levels_[binding_eV,kinetic_eV,electrons,make-up]": [[5.9, 26.3, 1, "63% Sc 4s, 26% Sc 3d"], [10.4, 54.3, 6, "69% O 2p"], [10.5, 53.4, 2, "62% O 2p"], [14.5, 57.3, 2, "56% O 2p, 23% C 2p"], [15.2, 33.2, 8, "48% C 2p, 24% H 1s"], [15.2, 54.0, 2, "55% O 2p, 22% C 2p"], [21.6, 46.1, 4, "36% C 2s, 32% H 1s"], [29.7, 71.3, 4, "62% O 2s"], [38.4, 56.0, 5, "97% Sc 3p"], [38.8, 56.3, 1, "98% Sc 3p"], [61.3, 32.1, 2, "98% Sc 3s", "DFT's"], [280.4, 435.6, 4, "99% C 1s", "DFT's"], [522.1, 793.8, 4, "100% O 1s", "DFT's"]], "BEB_cross_section_Å²": {"8 eV": 0.576, "10 eV": 1.03, "12 eV": 1.94, "15 eV": 3.36, "20 eV": 6.34, "30 eV": 10.4, "50 eV": 13.7, "70 eV": 14.5, "100 eV": 14.2, "200 eV": 11.5, "500 eV": 6.86, "1000 eV": 4.19}, "its_peak": {"eV": 76, "Å²": 14.5}, "BEB_rate_coefficient_for_Maxwellian_electrons_m³_per_s": {"kT = 2 eV": 1.5e-15, "kT = 3 eV": 6.5e-15, "kT = 5 eV": 2.8e-14, "kT = 10 eV": 1.1e-13}, "agreement": "Its first level, at 5.86 eV, is 1% above ωB97M-V's vertical ionisation energy. Its peak is 14% above that on Hartree–Fock's levels, and its rate at kT = 3 eV is 5% below theirs."}, "in_ωB97M-V": {"dipole_moment_D": 0.09, "mean_polarisability_Å³": 18.5}, "atoms_in_ωB97X-D3(BJ)_Å": "Sc 0.000 0.000 0.000; C 1.559 2.540 -1.245; O 0.816 1.420 -0.870; H 0.905 3.410 -1.378; H 2.081 2.357 -2.191; H 2.307 2.788 -0.482; C 0.505 -0.677 3.116; O 0.172 -0.531 1.768; H -0.385 -0.576 3.747; H 0.943 -1.665 3.300; H 1.233 0.083 3.426", "run_times": ["ωB97X-D3(BJ) relaxations of a neutral species, with its vibrations, and its single points in four functionals and with spin–orbit coupling, and its ions at that structure, its Hartree–Fock orbitals and its dipole in small fields, in PySCF (11 atoms): 923 s on 4 vCPUs (AMD EPYC).", "ωB97X-D3(BJ) single points of a neutral and its cation, with the neutral's Hartree–Fock orbitals and G0W0 levels, in PySCF (11 atoms): 111 s on 4 vCPUs (AMD EPYC)."]}